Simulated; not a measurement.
{"film": "RuSi", "face": "CsCl-type RuSi(110)", "precursor": "RuO4", "co_reactants": ["SiCl4", "H2"], "about": "A calculated cycle of thermal atomic layer deposition (ALD), in growth on one face of the film itself, so it says nothing of nucleation on another material. Its values are calculated, and use a measurement only where they say so. The precursor and the process may never have been tried, and volatility wasn't calculated. * marks an adsorbed species, (g) a gas and (s) a solid. Formulas show which atoms are joined, and no multiple bonds.", "caveat": "In rev-vdW-DF2's tests of this slab with Cl, CO and an adatom, a finer k-mesh than the energies' moved an energy of adsorption by up to 0.03 eV (1.5%), a wider cell (where the site was the same) by 0.02 eV (1.1%), and more held layers by 0.04 eV (2.2%), where the percentages are of those energies' mean size. The film is taken to be this form of the crystal, though it may grow in another, or be amorphous.", "conditions": "RuO4 at 10 Pa for 2 s, then SiCl4 at 100 Pa for 10 s, then H2 at 100 Pa for 10 s, each followed by 5 s in vacuum.", "method": {"slab": "The slab was cut from the crystal at rev-vdW-DF2's lattice (a = 2.931 Å), and is 6.3 Å thick, with its lowest 50% of atoms held and Ru and Si outermost. In rev-vdW-DF2 it had the lowest surface energy of 8 endings of 5 low-index faces that aren't polar, each in its smallest cell, at chemical potentials midway between those of the film's equilibria with its two neighbouring solids.", "dft": "Plane-wave PAW DFT in our DFT code. Each adsorbed fragment and each step was calculated alone on a slab about 11 to 14 Å wide. Learned potentials proposed poses and paths, and rev-vdW-DF2 gave the structures and the adsorbates' harmonic vibrations. r²SCAN+rVV10, optB88-vdW and RPBE are single points on those. optB88-vdW is close kin to rev-vdW-DF2, so their agreement shows little. RPBE has no dispersion, and can leave a molecule unbound on those structures, which acts as a false barrier to its landing, so its kinetics means little for bulky precursors.", "network": "The steps were listed by rule: the loss of each ligand, the scissions of small fragments, chosen transfers of H and of ligands, and the ways to volatile products. A step outside that list may be faster. A metal complex or silane that any of our cycles doses is taken only in the pose in which it lands, even where a step makes it on the face. Some have a form that is lower by 0.2 to about 2 eV, so such a step can be far too slow.", "rates": "Harmonic transition-state theory, on the adsorbates' own modes less a saddle's lowest, with those under 50 cm⁻¹ raised to that, and ideal gases with their full entropy. There's no tunnelling, and equivalent paths count once. Diffusion and a molecule's landing in its adsorbed state are assumed to have no barrier. An atom joins or leaves a solid, with no barrier, as a bare adatom. On a flat face a lone one usually lies well above the solid, so the last ligand may leave more easily at a real step or island. A metal atom can also do so with one of the face's O, as at a kink, and in a further run with one halogen. Either can give etching, which may or may not be real. Where DFT's layers of a compound film's own elements, or of Al or Zn, gather into islands, atoms also pass straight between those and the solids, which can speed etching as well as growth, though a step's values are a lone adatom's. Other atoms first have to leave theirs.", "simulation": "Our own mean-field rate equations, with 15 sites a nm² and nothing fitted to measurements, ran from the clean face for up to 100 cycles. Residues can go on building up for thousands, so even a growth that isn't marked as still changing may later fall, or stop. By-products never return, one with a metal, Si or B but no C or H leaves no faster than its vapour pressure in that functional allows (where it isn't also a reactant, and the calculated solids and 100 Pa of O2 can make it up; RPBE's is often many powers of ten above the others', and can give false etching), and the face keeps its structure. In a cycle, residues stay on top and block the face, and a solid that their chemical potentials favour is only noted. The precursor was also run by itself, on the steps that all its cycles on this face share, and once more with its metal's carbides, nitrides, oxides and phosphides free to grow and one atomic layer of the film within reach. Any carbon of its own can also become graphite, with no barrier, in a third such run, and in no other. In those three its own O, and its N except on a nitride, are crowded as its other fragments are. No other solid has a surface of its own, so the model can miss the growth of an oxide that ends a real window. The cycles ended sooner only where they repeated exactly, or were very slow to integrate. Any others are marked as still changing if their deposit varied by over 5% plus 0.005 atoms a nm² in the last 30, unless they swing. A swing's mean can depend on the time steps. The metal and each calculated compound of the film's two elements can grow, with no barrier to nucleation or to mixing, though a bare metal atom reaches a compound only through its pure solid, and one atomic layer of the earlier film can react in each cycle, or in the whole of a reactant's run by itself. Many windows rest on that depth. Si or B that nothing takes up stays adsorbed, so its dose limits itself by assumption. Bare foreign adatoms that are under 1e-20 a site name no solid, unless the face also holds islands of them, or bare carbon chains. A gas whose solids weren't calculated is assumed to have another halide's vapour pressure: RuCl3 takes RuI3's. In rev-vdW-DF2 at 300 °C, 37 pairs of one metal's like chlorides, bromides and iodides, of which at least one was under 100 Pa, differed by a mean 0.8 powers of ten (6% of the free energy of vaporisation), and Mo's and Rh's fluorides by up to 4.", "crowding": "A fragment's binding weakens as in DFT's layers of it, or of one with the same two or more atoms other than H, and steeply beyond the densest, which a small cell can make too sharp for a large ligand. Any other, and NH3, is raised by the layer's spreading pressure times its van der Waals footprint, and if it's volatile by at most its binding. Any attraction in DFT's layers is left out, unless single atoms gather into islands. A gas with a calculated vapour pressure counts as volatile above 1e-4 Pa, a sharp switch that can itself start or stop the growth. Only this cycle's own layers lend their curves, so another cycle on this face may crowd the same fragment differently. A molecule that may lie on top of the layer takes almost no room, so one that evaporates slowly can pile up past a layer. A metal complex's saddle is raised as its reactants are, and any other by the mean of its two sides. There are no hydrogen bonds between unlike species, so NH3 and H2O are hindered too much. In 5678 of our rev-vdW-DF2 calculations of a fragment or a saddle in a layer of another, made after this rule was chosen, the mean rise was 0.52 eV, and 0.80 eV by this rule, whose mean error was 0.50 eV (77% of the rises' mean size). 40% of those layers were of O, CO, Cl or F, and 75% on pure metals. A full layer can jam, since a step's products need their whole size in it, which can give a false lack of growth. Growth can be very sensitive to those sizes: making one residue 7% smaller cut one cycle's a hundredfold, and giving fragments that differ only in H their own sizes, in place of one, moved some onsets by over 200 K, in several functionals alike. The model also assumes that H crowds only H, that bare metal atoms crowd only each other, that a co-reactant's own O, N, halogen, Si, B, Al or Zn species crowd only each other (but for O beside a halide or oxide precursor), and that all the rest crowd each other. In DFT's layers those groups do crowd each other. The assumption stands in for a real layer's defects and for reactions on top of it, so the groups' amounts can add up to more than a real face holds. One further run has a single group."}, "checks_against_measurements": ["This model missed our pass mark against published processes (70% of each outcome right, and temperatures within 50 K, better than guessing their median and 75% in order). So did an earlier version, whose cases guided its changes. It ran at its own doses, on flat faces, and is fitted to no case, but wasn't built blind to any. Growth counted, self-limited or not, at any temperature that the paper tried, unless one foreign solid stayed favoured. The figures are rev-vdW-DF2's. Its new cases are too few for a pass. Of 6 processes that grew the metal, it grew it in 3, but all of those are just old cases with one more dose. In 6 that grew an oxide or a nitride, it grew no metal, but nothing else either. For 7 precursors, its temperatures of decomposition were a mean 219 K from the published ones (42% of the absolute temperature; +162 K with its sign), or 120 K (23%; +40 K) if their carbon can become graphite, against 85 K for guessing their median. Many of the published ones are only upper bounds, and one is disputed. On the old cases, which are no test of the changes, it grew the metal in 19 of the 24 that did (RPBE in 4, and rev-vdW-DF2 in 2 if every adsorbate crowds every other), and wrongly in 3 of the 11 that didn't. It was off by 78 K (16%; +58 K) in 18 lowest reported temperatures of growth, against 47 K for guessing, and by 267 K (50%; +255 K) in 8 of decomposition, or 126 K (24%; +37 K) with graphite, against 86 K. Temperatures outside 50 to 650 °C count as those ends, and without graphite 9 of the 15 precursors didn't decompose below 650 °C. Most of the processes that grew the metal burn the ligands of Ru, Rh or Ir, and none confirms the model's growth from a chloride, or of a silicide or an aluminide.", "Against the tabulated enthalpies of 26 whole reactions of 12 precursors (halides, carbonyls and RuO₄), for each molecule of precursor, the mean absolute error was 1.57 eV (47% of the mean size) in rev-vdW-DF2, 1.59 (47%) in r²SCAN+rVV10, 1.94 (57%) in optB88-vdW and 1.76 (52%) in RPBE. Every one was too far uphill in every method, so the methods' spread doesn't show this error. VASP repeated three of them in all but RPBE, and was a further 0.05 to 0.36 eV uphill (2% to 13% of the error). In rev-vdW-DF2, 93 differences between them of over 0.3 eV (5.1 on average) were 15% off, and 95% had the right sign. So rev-vdW-DF2 missed our pass mark (0.5 eV and 15%). For 3 that burn two precursors' ligands, the mean absolute error was 5.53 eV (8.9% of the mean size) in rev-vdW-DF2, 4.46 (7.1%) in r²SCAN+rVV10, 5.67 (9.1%) in optB88-vdW and 4.88 (7.8%) in RPBE. So rev-vdW-DF2 missed our pass mark (the same).", "Against 15 barriers of small molecules on Ru, Rh, Ir and NiAl, derived from measurements (three are those of functionals that match molecular beams, one of them RPBE), the mean absolute error was 0.41 eV (46% of the mean size) in rev-vdW-DF2, 0.50 (55%) in r²SCAN+rVV10, 0.35 (39%) in optB88-vdW and 0.16 (18%) in RPBE. On average rev-vdW-DF2 put the 7 from the gas 0.56 eV (77%) too low, the 5 splittings on the surface 0.29 eV (31%) too low and the 3 recombinations 0.28 eV (22%) too high. In rev-vdW-DF2, 29 differences between them of over 0.2 eV (0.87 on average) were 58% off, and 86% had the right sign. So rev-vdW-DF2 missed our pass mark (0.2 eV and 25%, with differences under 50% off and 85% right in sign). RPBE met it. Trends between faces are barely tested. No measured case had a halogen, a precursor or a large ligand, or was on Mo or a silicide.", "Against 9 binding energies of H, O and small molecules on Ru, Rh and Ir, derived from measurements, the mean absolute error was 0.33 eV (29% of the mean size) in rev-vdW-DF2, 0.49 (43%) in r²SCAN+rVV10, 0.33 (29%) in optB88-vdW and 0.29 (25%) in RPBE. In rev-vdW-DF2, all of them were too strong. RPBE's error is mostly that of NH₃ and two alkanes, which it binds too weakly or not at all. In rev-vdW-DF2, 7 differences between them of over 0.2 eV (0.61 on average) were 25% off, and 100% had the right sign. So rev-vdW-DF2 missed our pass mark (0.2 eV and 25%, with differences under 50% off and 85% right in sign). Trends between faces are barely tested. No measured case had a halogen, a precursor or a large ligand, or was on Mo or a compound."], "this_network": {"fragments": 43, "steps": {"with a saddle": 53, "with no saddle on their lowest proposed path": 2, "with an estimated top": 1, "dropped, since a fragment of theirs falls apart by itself": 1, "left out for want of a value": 4}, "layers": 9, "species_left_out_for_want_of_a_value": ["RuO3*"], "left_out": ["RuO3(OH)* → RuO3* + OH*", "RuO3(OH)* + H* → RuO3* + H2O*", "RuO3* → RuO2* + O*", "RuO4* → RuO3* + O*"]}, "how_steps_are_given": "Each functional's list is the reaction energy and the barrier (electronic, in eV), and log10 of the rate constant per second at 200, 300 and 400 °C. All are for the bare face, and count from reactants that lie apart, so crowding changes them. A rate is the constant times each reactant's coverage, and a landing's is for one site at its dose's pressure. The bonds and the prefactor are rev-vdW-DF2's, and the prefactor goes with the electronic barrier at 300 °C. The lists of fastest steps rank only scissions, chosen transfers and desorption, and not additions or most other reverse steps, which may be faster.", "cycle": {"no_result": "The steps that have a value don't close into a cycle that gives only the film and gases."}, "competing_reactions": {"fastest_steps_of_each_reactant_and_ligand": {"RuO4*": [{"step": "RuO4* → RuO4(g)", "rev-vdW-DF2": [4.74, 4.74, -32.5, -23.8, -17.7], "r²SCAN+rVV10": [5.44, 5.44, -39.9, -29.9, -22.9], "optB88-vdW": [5.25, 5.25, -37.9, -28.3, -21.6], "RPBE": [3.15, 3.15, -15.5, -9.8, -5.8], "log10_prefactor": 17.9}], "SiCl4*": [{"step": "SiCl4* → SiCl4(g)", "rev-vdW-DF2": [0.42, 0.42, 11.8, 12.4, 12.8], "r²SCAN+rVV10": [0.52, 0.52, 10.7, 11.4, 11.9], "optB88-vdW": [0.51, 0.51, 10.8, 11.6, 12.1], "RPBE": [-0.4, 0.0, 13.0, 13.1, 13.1], "log10_prefactor": 16.0}, {"step": "SiCl4* → SiCl3* + Cl*", "note": "Its top is the highest of several saddles.", "rev-vdW-DF2": [-1.08, 0.64, 5.7, 6.9, 7.7], "r²SCAN+rVV10": [-1.01, 0.72, 4.8, 6.1, 7.1], "optB88-vdW": [-0.97, 0.72, 4.8, 6.1, 7.0], "RPBE": [-0.61, 1.11, 0.7, 2.7, 4.1], "bonds_at_the_saddle": "Si–Cl 2.15 Å", "log10_prefactor": 12.5}], "H2*": [{"step": "H2* → 2 H*", "rev-vdW-DF2": [-0.1, 0.09, 12.7, 12.8, 12.8], "r²SCAN+rVV10": [-0.07, 0.09, 12.7, 12.8, 12.8], "optB88-vdW": [-0.12, 0.12, 12.4, 12.5, 12.6], "RPBE": [-0.05, 0.1, 12.6, 12.7, 12.8], "bonds_at_the_saddle": "H–H 1.32 Å", "log10_prefactor": 13.6}, {"step": "H2* → H2(g)", "rev-vdW-DF2": [0.35, 0.35, 11.5, 12.1, 12.4], "r²SCAN+rVV10": [0.48, 0.48, 10.1, 10.9, 11.4], "optB88-vdW": [0.26, 0.26, 12.5, 12.8, 13.1], "RPBE": [0.13, 0.13, 13.0, 13.1, 13.1], "log10_prefactor": 15.1}, {"step": "H2* + O* → OH* + H*", "rev-vdW-DF2": [-0.05, 0.77, 4.9, 6.3, 7.2], "r²SCAN+rVV10": [0.1, 0.88, 3.7, 5.3, 6.4], "optB88-vdW": [-0.19, 0.76, 5.0, 6.3, 7.3], "RPBE": [-0.36, 0.73, 5.3, 6.6, 7.5], "bonds_at_the_saddle": "H–H 0.96 Å, H–O 1.41 Å", "log10_prefactor": 13.0}]}, "by_thermodynamics": {"about": "Each reactant's most favourable overall reaction by itself or with the film, whatever its rate, among the calculated solids and this network's gases, by rev-vdW-DF2's free energy at 300 °C.", "RuO4": {"reaction": "2 RuSi(s) + RuO4(g) → 2 SiO2(s) + 3 Ru(s)", "electronic energy, and free energy at 200, 300 and 400 °C with each gas at 1 bar, in eV": {"rev-vdW-DF2": [-11.73, -10.51, -10.29, -10.06], "r²SCAN+rVV10": [-12.92, -11.7, -11.47, -11.25], "optB88-vdW": [-12.42, -11.2, -10.97, -10.75], "RPBE": [-9.77, -8.55, -8.32, -8.1]}, "agreement": "The functionals agree on the sign at 300 °C, where they differ by up to 3.15 eV, or 31% of its mean size."}, "SiCl4": "none", "H2": "none"}, "decomposition_in_the_gas": {"method": "Single points in Gaussian bases in our DFT code, on PBE0-D3(BJ) structures, for the single steps that a search with the learned potential OrbMol-v2 found likeliest. Saddles have transition-state theory's rates, and bonds that break without one a ceiling, from rejoining at every collision. The rates are for 10 Pa of the vapour in 100 Pa of N2, and are forward ones alone, so less is lost where the products rejoin. Surfaces, chains and routes of several steps aren't counted, and can be far faster. Against 5 measured rates of silanes' and aluminium alkyls' eliminations at high pressure, the rates were off by a mean factor of 18.1 in ωB97M-V, 19.8 in PBE0-D3(BJ) and 86.0 in r²SCAN-D4. As free-energy barriers, in ωB97M-V, 8 differences between them of over 0.2 eV (0.68 on average) were 29% off, and 100% had the right sign. So ωB97M-V missed our pass mark (tenfold, with differences under 50% off and 85% right in sign). No transition metal's rate was checked, nor the slowing at low pressure. These rates aren't in the simulation.", "RuO4": {"fastest_at_400_°C": "RuO4 → RuO3 + O", "doubts": ["Some of these results are doubtful; see the notes after them."], "log10 of a ceiling on the calculated channels' forward rate per second at 200, 300 and 400 °C": {"ωB97M-V": [-20.2, -14.3, -10.3], "PBE0-D3(BJ)": [-25.2, -18.4, -13.7], "r²SCAN-D4": [-33.4, -25.1, -19.3], "ωB97M(2)": [-27.5, -20.3, -15.3], "CCSD(T)": [-25.0, -18.2, -13.6]}, "notes_on_the_results": {"doubts": ["The total lacks RuO4 → RuO2 + O2, which has no rate but may be faster."]}}, "SiCl4": {"fastest_at_400_°C": "SiCl4 → SiCl3 + Cl", "log10 of a ceiling on the calculated channels' forward rate per second at 200, 300 and 400 °C": {"ωB97M-V": [-33.7, -25.2, -19.3], "PBE0-D3(BJ)": [-31.8, -23.6, -18.0], "r²SCAN-D4": [-31.6, -23.5, -17.9], "ωB97M(2)": [-33.3, -24.9, -19.1], "CCSD(T)": [-32.7, -24.4, -18.6]}}, "H2": {"fastest_at_400_°C": "H2 → 2 H", "log10 of a ceiling on the calculated channels' forward rate per second at 200, 300 and 400 °C": {"ωB97M-V": [-39.8, -31.6, -25.8], "PBE0-D3(BJ)": [-38.0, -30.1, -24.5], "r²SCAN-D4": [-39.4, -31.3, -25.6], "ωB97M(2)": [-39.8, -31.6, -25.8], "CCSD(T)": [-40.2, -31.9, -26.1]}}}}, "simulated_growth": {"no_result": "Whether it grows is unknown, since a step or a species that a cycle may need has no value."}}